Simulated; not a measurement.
{"formula": "PtAg7", "space_group": "Fm-3m", "property": "relaxed structure and formation energy", "method": {"name": "r²SCAN", "program": "dft", "known_error": "On alloys and other crystals with few anions or none in our tests, it missed measured formation enthalpies by 0.05 eV per atom and volumes by 1.5% on average. Its competing phases and elements may have used any of our builds. Put on one zero, their energies agreed within 0.13 meV per atom in nine of ten, but about one magnetic run in fifty ended in another state."}, "notes": ["A learned potential took the relaxation's first steps, and DFT finished it. No distortion of lower symmetry was looked for, except any that an order of spins or orbitals brings, so the crystal may be unstable against one.", "The values with spin–orbit coupling rest on a further run, with no atom moved. All the others leave it out.", "The hull is built from a list of measured and predicted phases of these elements, in the same method. Most of those were relaxed by a learned potential and then loosely by DFT, which in a few left the potential's cell as it was.", "In our tests the cohesive energies of 22 transition metals missed by 0.4 eV per atom on average, and a compound carries its elements' errors in proportion.", "The states at the Fermi level are averaged over about 0.1 eV.", "A label such as Ag1 counts that element's sites, in the structure's order.", "The formation energy is relative to fcc Pt and fcc Ag.", "Our list of phases has no other structure of this formula, so none was compared."], "values": {"formation_energy_eV_per_atom": -0.026, "energy_above_hull_meV_per_atom": 0, "cohesive_energy_eV_per_atom": 3.25, "band_gap_eV": 0.0, "states_at_fermi_level_per_eV_per_atom": 0.21, "unenhanced_sommerfeld_coefficient_mJ_per_K2_per_mol_of_atoms": 0.5, "density_g_per_cm3": 11.67, "volume_Å3_per_atom": 16.89, "magnetic_order": "none", "formation_energy_with_spin_orbit_eV_per_atom": -0.019, "band_gap_with_spin_orbit_eV": 0.0, "states_at_fermi_level_with_spin_orbit_per_eV_per_atom": 0.21, "dimensions_of_bonding": 3, "is_polar": false, "nearest_neighbours_Å": {"Ag–Ag": 2.88, "Pt–Ag": 2.88}, "neighbours": {"Pt": "12 Ag at 2.88 Å [cuboctahedron]", "Ag1": "12 Ag at 2.88 Å [cuboctahedron]", "Ag2": "10 Ag at 2.88 Å and 2 Pt at 2.88 Å [cuboctahedron]"}, "lowest_mixture_of_other_formulas": [{"formula": "Ag", "share_of_atoms": 0.625}, {"formula": "PtAg2", "space_group": "P-3m1", "share_of_atoms": 0.375, "formation_energy_eV_per_atom": -0.057, "structure_is_from": "Alexandria"}], "energy_above_that_mixture_meV_per_atom": -5}, "structure": {"cell": {"a": 8.146}, "sites": [["Pt", "4a", 0, 0, 0], ["Ag", "4b", 0.5, 0.5, 0.5], ["Ag", "24d", 0, 0.25, 0.25]], "relaxed_in": "r²SCAN", "before_relaxation": {"source": "a calculated one from the Alexandria database", "space_group": "Fm-3m", "cell": {"a": 8.237}, "sites": [["Pt", "4a", 0, 0, 0], ["Ag", "4b", 0.5, 0.5, 0.5], ["Ag", "24d", 0, 0.25, 0.25]]}}, "notes_on_the_results": {"notes": ["The relaxed crystal is itself among the listed phases, one from Alexandria.", "No lower state came from starting with parallel spins."]}, "run_times": {"relaxation_and_ground_state": ["The learned potential PET-MAD, first guess at the structure, which DFT may not use (8 atoms): 15 s on 4 vCPUs (Intel Xeon).", "r²SCAN single point, 5 runs (8 atoms): from 3 s (6×6×6 k-mesh, light settings) to 10 s (6×6×6 k-mesh, spin-polarised, light settings) on 4 vCPUs, summing to 35 s.", "r²SCAN relaxation (8 atoms, 7×7×7 k-mesh, 4 steps): 10 s on 4 vCPUs (Intel Xeon Platinum 8488C).", "r²SCAN single point with band energies (8 atoms, 7×7×7 k-mesh, bands at 72 k-points): 8 s on 4 vCPUs (AMD EPYC 9R45).", "r²SCAN single point with density of states (8 atoms, 5×5×5 k-mesh, 10×10×10 k-mesh for the density of states): 17 s on 4 vCPUs (Intel Xeon Platinum 8124M).", "r²SCAN+SOC single point with density of states (8 atoms, 5×5×5 k-mesh, 10×10×10 k-mesh for the density of states): 25 s on 4 vCPUs (Intel Xeon 6975P-C).", "Together these used 7.3 vCPU-minutes."]}}